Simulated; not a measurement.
{"series": "Wet etching by H₂SO₄, with 3 further water molecules: Si–NH₂, with NH₂ or OH on the centre", "what_changes": "the number of OH groups on the centre", "about": "These values are gathered from the members' own records, and the series may have further members that aren't given here. A pair of members is compared in the methods that have both. The methods disagree on it if two put it in opposite orders, each by more than any stated margin, and it's otherwise too close to tell if one is within that margin. Signs are counted likewise. A percentage is null where the mean size is within the margin. Agreement between methods doesn't show that they're right.", "quantities": [{"quantity": "the free-energy barrier at 25 °C, in kJ/mol, as the largest rise from the separate reactants, their complex or an intermediate", "methods_and_checks": ["Each cluster is a free molecule, whose name gives the bond that breaks after a dash, or as atoms 1 and 2 of its SMILES, and one step's rate isn't a film's etch rate. The functionals' values are def2-TZVPD single points by PySCF 2.15.1, in SMD water unless another continuum is named, on B3LYP-D4's structures, which a learned potential proposed, and with B3LYP-D4's vibrations. Any CCSD(T) is Psi4 1.11's DLPNO, with MP2's correction to the basis limit and ωB97M-V's solvation. The separate reactants are the cluster alone, and the etchant with its waters, each at 1 mol/L but for water, which is pure. Every method's barrier is along the path whose top is the lowest found by ωB97M-V, though it may start from a minimum beside that path, and every method's highest free energy is on that same path, which needn't be the lowest by the other methods. These calculations missed their check against measurements. ωB97M-V's barriers are 13 kJ/mol (17%) off on average for molecules in water, and order 49 of 53 clearly different pairs rightly, but its differences are about as far off as the measured ones are large. Against films' etch rates it's 27 kJ/mol (30%) off for Si, Ge and their compounds, and 44 (54%) too low for metals' oxides. It orders only 24 of 35 clear pairs of films rightly, and wrongly makes nitride faster than silica in dilute HF, and Ge slower than Si in H₂O₂.", "The etchant's parts start together, and the cost of bringing them together from a dilute bath is left out."], "members": [{"member": "Si(NH₂)₃–NH₂", "note": "Associative. Its zero leaves out the coming together of HSO₄⁻ and H₃O⁺ from a dilute bath, whose free energy is +21 kJ/mol by ωB97M-V at 1 mol/L, from three waters round each.", "ωB97M-V": 43.5, "PBE0-D3(BJ)": 42.1, "r²SCAN-D4": 42.3, "LC-ωPBE-D3(BJ)": 48.6, "ωB97M-V in C-PCM": 37.5}, {"member": "Si(OH)₃–NH₂", "note": "Associative. Its zero leaves out the coming together of HSO₄⁻ and H₃O⁺ from a dilute bath, whose free energy is +21 kJ/mol by ωB97M-V at 1 mol/L, from three waters round each.", "ωB97M-V": 26.8, "PBE0-D3(BJ)": 29.8, "r²SCAN-D4": 29.5, "LC-ωPBE-D3(BJ)": 33.3, "ωB97M-V in C-PCM": 16.6}], "agreement": {"margin": 4.0, "all methods": {"on_each_member's_sign": {"agree": 2, "disagree": 0}, "on_each_pair's_order": {"agree": 1, "disagree": 0}}, "PBE0-D3(BJ) against ωB97M-V": {"on_each_member's_sign": {"agree": 2, "disagree": 0}, "on_each_pair's_order": {"agree": 1, "disagree": 0}, "mean_difference": 0.8, "mean_absolute_difference_as_percent_of_the_mean_size": 6.3, "mean_absolute_difference_in_changes_between_members_as_percent_of_their_mean_size": 26.3}, "r²SCAN-D4 against ωB97M-V": {"on_each_member's_sign": {"agree": 2, "disagree": 0}, "on_each_pair's_order": {"agree": 1, "disagree": 0}, "mean_difference": 0.75, "mean_absolute_difference_as_percent_of_the_mean_size": 5.5, "mean_absolute_difference_in_changes_between_members_as_percent_of_their_mean_size": 23.4}, "LC-ωPBE-D3(BJ) against ωB97M-V": {"on_each_member's_sign": {"agree": 2, "disagree": 0}, "on_each_pair's_order": {"agree": 1, "disagree": 0}, "mean_difference": 5.8, "mean_absolute_difference_as_percent_of_the_mean_size": 16.5, "mean_absolute_difference_in_changes_between_members_as_percent_of_their_mean_size": 8.4}, "ωB97M-V in C-PCM against ωB97M-V": {"on_each_member's_sign": {"agree": 2, "disagree": 0}, "on_each_pair's_order": {"agree": 1, "disagree": 0}, "mean_difference": -8.1, "mean_absolute_difference_as_percent_of_the_mean_size": 23.0, "mean_absolute_difference_in_changes_between_members_as_percent_of_their_mean_size": 25.1}}}, {"quantity": "the path's highest free energy above the separate reactants at 25 °C, in kJ/mol", "methods_and_checks": ["Each cluster is a free molecule, whose name gives the bond that breaks after a dash, or as atoms 1 and 2 of its SMILES, and one step's rate isn't a film's etch rate. The functionals' values are def2-TZVPD single points by PySCF 2.15.1, in SMD water unless another continuum is named, on B3LYP-D4's structures, which a learned potential proposed, and with B3LYP-D4's vibrations. Any CCSD(T) is Psi4 1.11's DLPNO, with MP2's correction to the basis limit and ωB97M-V's solvation. The separate reactants are the cluster alone, and the etchant with its waters, each at 1 mol/L but for water, which is pure. Every method's barrier is along the path whose top is the lowest found by ωB97M-V, though it may start from a minimum beside that path, and every method's highest free energy is on that same path, which needn't be the lowest by the other methods. These calculations missed their check against measurements. ωB97M-V's barriers are 13 kJ/mol (17%) off on average for molecules in water, and order 49 of 53 clearly different pairs rightly, but its differences are about as far off as the measured ones are large. Against films' etch rates it's 27 kJ/mol (30%) off for Si, Ge and their compounds, and 44 (54%) too low for metals' oxides. It orders only 24 of 35 clear pairs of films rightly, and wrongly makes nitride faster than silica in dilute HF, and Ge slower than Si in H₂O₂.", "The etchant's parts start together, and the cost of bringing them together from a dilute bath is left out."], "members": [{"member": "Si(NH₂)₃–NH₂", "ωB97M-V": -35.8, "PBE0-D3(BJ)": -34.9, "r²SCAN-D4": -33.6, "LC-ωPBE-D3(BJ)": -39.4, "ωB97M-V in C-PCM": -41.6}, {"member": "Si(OH)₃–NH₂", "ωB97M-V": -8.0, "PBE0-D3(BJ)": -7.2, "r²SCAN-D4": -11.8, "LC-ωPBE-D3(BJ)": -3.7, "ωB97M-V in C-PCM": -20.7}], "agreement": {"margin": 4.0, "all methods": {"on_each_member's_sign": {"agree": 1, "disagree": 0, "too_close_to_tell": 1}, "on_each_pair's_order": {"agree": 1, "disagree": 0}}, "PBE0-D3(BJ) against ωB97M-V": {"on_each_member's_sign": {"agree": 2, "disagree": 0}, "on_each_pair's_order": {"agree": 1, "disagree": 0}, "mean_difference": 0.85, "mean_absolute_difference_as_percent_of_the_mean_size": 3.9, "mean_absolute_difference_in_changes_between_members_as_percent_of_their_mean_size": 0.4}, "r²SCAN-D4 against ωB97M-V": {"on_each_member's_sign": {"agree": 2, "disagree": 0}, "on_each_pair's_order": {"agree": 1, "disagree": 0}, "mean_difference": -0.8, "mean_absolute_difference_as_percent_of_the_mean_size": 13.7, "mean_absolute_difference_in_changes_between_members_as_percent_of_their_mean_size": 21.6}, "LC-ωPBE-D3(BJ) against ωB97M-V": {"on_each_member's_sign": {"agree": 1, "disagree": 0, "too_close_to_tell": 1}, "on_each_pair's_order": {"agree": 1, "disagree": 0}, "mean_difference": 0.35, "mean_absolute_difference_as_percent_of_the_mean_size": 18.0, "mean_absolute_difference_in_changes_between_members_as_percent_of_their_mean_size": 28.4}, "ωB97M-V in C-PCM against ωB97M-V": {"on_each_member's_sign": {"agree": 2, "disagree": 0}, "on_each_pair's_order": {"agree": 1, "disagree": 0}, "mean_difference": -9.25, "mean_absolute_difference_as_percent_of_the_mean_size": 42.2, "mean_absolute_difference_in_changes_between_members_as_percent_of_their_mean_size": 24.8}}}, {"quantity": "the free energy of the whole reaction with the neutral reagent, between separate molecules with no explicit water at 25 °C, in kJ/mol", "methods_and_checks": ["Each cluster is a free molecule, whose name gives the bond that breaks after a dash, or as atoms 1 and 2 of its SMILES, and one step's rate isn't a film's etch rate. The functionals' values are def2-TZVPD single points by PySCF 2.15.1, in SMD water unless another continuum is named, on B3LYP-D4's structures, which a learned potential proposed, and with B3LYP-D4's vibrations. Any CCSD(T) is Psi4 1.11's DLPNO, with MP2's correction to the basis limit and ωB97M-V's solvation. The separate reactants are the cluster alone, and the etchant with its waters, each at 1 mol/L but for water, which is pure.", "Against eight measured equilibria, ωB97M-V's net reactions are 28 kJ/mol (109%) too favourable for the four in which HF replaces a borate's OH, and 6 (47%) off on average for the rest."], "members": [{"member": "Si(NH₂)₃–NH₂", "note": "The form of N[Si](N)(N)OS(=O)(=O)O that is used has NH₃(Si) and O(S) in place of the named form's NH₂(Si) and OH(S), since none was found that is clearly lower by ωB97M-V.", "ωB97M-V": -129.5, "PBE0-D3(BJ)": -130.3, "r²SCAN-D4": -133.1, "LC-ωPBE-D3(BJ)": -135.4, "CCSD(T)": -128.8, "ωB97M-V in C-PCM": -120.3}, {"member": "Si(OH)₃–NH₂", "ωB97M-V": -30.0, "PBE0-D3(BJ)": -27.9, "r²SCAN-D4": -32.2, "LC-ωPBE-D3(BJ)": -28.2, "CCSD(T)": -31.8, "ωB97M-V in C-PCM": -35.7}], "agreement": {"margin": 4.0, "all methods": {"on_each_member's_sign": {"agree": 2, "disagree": 0}, "on_each_pair's_order": {"agree": 1, "disagree": 0}}, "PBE0-D3(BJ) against ωB97M-V": {"on_each_member's_sign": {"agree": 2, "disagree": 0}, "on_each_pair's_order": {"agree": 1, "disagree": 0}, "mean_difference": 0.65, "mean_absolute_difference_as_percent_of_the_mean_size": 1.8, "mean_absolute_difference_in_changes_between_members_as_percent_of_their_mean_size": 2.9}, "r²SCAN-D4 against ωB97M-V": {"on_each_member's_sign": {"agree": 2, "disagree": 0}, "on_each_pair's_order": {"agree": 1, "disagree": 0}, "mean_difference": -2.9, "mean_absolute_difference_as_percent_of_the_mean_size": 3.6, "mean_absolute_difference_in_changes_between_members_as_percent_of_their_mean_size": 1.4}, "LC-ωPBE-D3(BJ) against ωB97M-V": {"on_each_member's_sign": {"agree": 2, "disagree": 0}, "on_each_pair's_order": {"agree": 1, "disagree": 0}, "mean_difference": -2.05, "mean_absolute_difference_as_percent_of_the_mean_size": 4.8, "mean_absolute_difference_in_changes_between_members_as_percent_of_their_mean_size": 7.7}, "CCSD(T) against ωB97M-V": {"on_each_member's_sign": {"agree": 2, "disagree": 0}, "on_each_pair's_order": {"agree": 1, "disagree": 0}, "mean_difference": -0.55, "mean_absolute_difference_as_percent_of_the_mean_size": 1.6, "mean_absolute_difference_in_changes_between_members_as_percent_of_their_mean_size": 2.5}, "ωB97M-V in C-PCM against ωB97M-V": {"on_each_member's_sign": {"agree": 2, "disagree": 0}, "on_each_pair's_order": {"agree": 1, "disagree": 0}, "mean_difference": 1.75, "mean_absolute_difference_as_percent_of_the_mean_size": 9.3, "mean_absolute_difference_in_changes_between_members_as_percent_of_their_mean_size": 15.0}}}]}